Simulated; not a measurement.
{"material": "amorphous B₆₈Na₁₇P₁₅ oxide", "nominal_atomic_percent": {"B": 27.42, "Na": 6.85, "O": 59.68, "P": 6.05}, "how_its_cells_were_made": "The learned potential PET-MAD-S 1.6 cooled 6 melts of about 99 atoms (starting temperature 2700 to 3400 K) at 75 to 93 K/ps, with its pressure corrected to DFT's, to 45% of their starting temperature, and then to 300 K in a few ps. VASP, in r²SCAN+rVV10 without spin, then relaxed each glass's atoms and volume at 0 K. Springs kept the hot anions from pairing. So fast a quench leaves more disorder than a real glass has, and the composition may really crystallise or unmix.", "cell": "Number 4 of 6. One cell's values scatter about the glass's.", "atoms_in_the_cell": {"B": 28, "Na": 6, "O": 60, "P": 6}, "structure": {"method": "A learned potential's quench, last relaxed in r²SCAN+rVV10 by our DFT code.", "cubic_cell_side_angstrom": 10.606, "positions_angstrom": {"B": [[0.24, 5.3, 4.18], [5.45, 1.18, 8.99], [2.01, 9.06, 10.01], [1.85, 3.43, 0.83], [6.61, 9.53, 8.68], [8.18, 10.0, 6.67], [9.79, 0.32, 3.1], [1.59, 7.94, 7.87], [3.99, 9.74, 4.55], [2.2, 6.49, 3.78], [3.43, 7.29, 9.12], [4.14, 4.4, 1.1], [6.98, 1.3, 2.47], [8.24, 2.68, 0.95], [0.75, 7.27, 5.54], [5.0, 2.68, 7.12], [7.93, 0.65, 4.65], [6.65, 4.19, 8.15], [0.51, 10.02, 1.15], [0.54, 3.11, 9.31], [4.73, 1.13, 3.03], [5.32, 7.44, 4.78], [10.52, 9.58, 5.59], [1.95, 0.42, 5.22], [5.95, 2.88, 0.22], [4.47, 6.17, 2.82], [8.85, 3.61, 9.29], [5.58, 6.15, 9.51]], "Na": [[1.47, 6.54, 1.02], [9.85, 5.47, 7.37], [7.52, 5.54, 2.17], [8.3, 0.5, 10.02], [3.75, 5.72, 6.56], [9.62, 8.31, 8.36]], "O": [[10.27, 4.03, 3.99], [1.19, 8.99, 0.64], [4.25, 6.19, 9.19], [2.6, 10.49, 9.93], [0.7, 7.44, 6.98], [4.17, 2.33, 3.45], [3.17, 4.12, 4.95], [1.2, 1.86, 9.01], [0.27, 8.46, 4.91], [2.86, 7.41, 7.88], [8.46, 7.39, 10.13], [7.1, 1.41, 3.85], [10.13, 3.5, 8.53], [5.87, 6.93, 5.97], [10.42, 10.02, 2.3], [8.86, 10.47, 3.97], [5.58, 10.51, 8.61], [7.77, 0.6, 5.97], [2.8, 4.45, 1.13], [6.01, 6.95, 10.54], [9.58, 9.67, 6.56], [3.21, 6.69, 2.86], [7.77, 3.47, 8.31], [2.5, 2.09, 0.54], [4.68, 8.61, 4.8], [0.66, 0.16, 5.38], [1.23, 8.87, 8.81], [4.53, 2.2, 5.89], [6.98, 3.4, 0.93], [9.73, 6.13, 1.32], [7.87, 9.96, 8.1], [5.72, 3.83, 7.15], [1.06, 3.21, 2.08], [4.89, 5.24, 1.9], [2.26, 1.77, 4.96], [5.41, 6.55, 3.74], [1.16, 5.74, 3.26], [4.74, 3.53, 0.23], [8.87, 2.57, 10.3], [4.64, 1.99, 8.21], [8.02, 1.34, 1.59], [0.07, 6.48, 9.56], [8.06, 6.78, 7.23], [0.98, 3.82, 10.37], [5.68, 1.21, 2.05], [7.36, 8.89, 5.98], [0.47, 0.62, 0.4], [4.38, 10.52, 3.5], [2.92, 10.06, 5.32], [6.9, 9.27, 10.18], [10.23, 1.65, 3.27], [6.15, 8.24, 8.07], [6.12, 1.74, 10.06], [7.32, 7.98, 1.75], [9.1, 3.47, 1.94], [3.07, 8.08, 10.16], [2.15, 6.99, 5.03], [8.72, 4.94, 9.94], [6.39, 5.27, 8.93], [10.55, 6.02, 5.26]], "P": [[7.18, 7.93, 0.29], [9.52, 6.14, 10.45], [1.76, 1.1, 10.24], [6.96, 7.69, 6.85], [3.51, 2.69, 4.83], [10.32, 3.09, 2.74]]}}, "density": {"method": "The volume that VASP's r²SCAN+rVV10 gave after the learned potential's quench.", "known_error": "It was 4% from the measured density (root mean square) in 45 oxide glasses and dense films.", "g_per_cm3": 2.21}, "thermal_conductivity": {"method": "Calculated by the harmonic theory of Allen and Feldman, in r²SCAN+rVV10 without spin, by our plane-wave PAW DFT code. That relaxed the cell's atoms again at its volume, to 0.003 eV/Å, and found its force constants by perturbation theory, at 500 eV and Γ. They were interpolated to 4×4×4 wavevectors, with the long-ranged forces of the Born charges. A mode's diffusivity sums its couplings to the others by the heat flux, and we gave that sum's delta function a Gaussian's standard deviation of 1.9 meV, which is four spacings of the lower half of the modes. The modes have Bose–Einstein statistics, and the structure is frozen at every temperature. Anharmonicity, the long free paths of sound waves, any electrons' heat and a film's interfaces are left out.", "known_error": "It usually reads low, and it failed its check on films. For about 55 bulk oxide glasses at room temperature, it gave a median 0.8 of the measured value, and 0.65 to 1.1 for eight in ten. About a quarter of those were measured as diffusivities, which we multiplied by our own heat capacities. For 19 oxide and nitride films the median was 0.8 too, but that range was 0.5 to 1.6, and it predicted the changes between one laboratory's films no better than assuming none. In–Zn and In–Ga–Zn oxides read 0.45 to 0.75, and no oxide of Hf or Zr could be checked. Other temperatures are nearly unchecked, and the cold values can be much lower still, as Si₃N₄'s was at 100 K.", "at_300_k_w_per_m_k": 0.703, "along_x_y_and_z_at_300_k_w_per_m_k": [0.678, 0.761, 0.668], "by_temperature_w_per_m_k": {"100 K": 0.332, "150 K": 0.454, "200 K": 0.552, "250 K": 0.634, "300 K": 0.703, "400 K": 0.811, "500 K": 0.89, "600 K": 0.947}}, "dielectric_response": {"method": "Perturbation theory in r²SCAN+rVV10 by our DFT code, on a shifted 2×2×2 mesh, with the ions' part from the harmonic modes at Γ. One soft mode can dominate that part in a cell.", "known_error": "These weren't themselves checked against measurements. In 356 oxide cells both constants were a median 2% above those of a method in VASP, whose static constant erred by about 25% against measured oxides. That one was 1.6 to 1.8 times too high for five of nine films with much La or Zr, and only 0.4 to 0.6 of the four highest measured constants, those of Nb₂O₅, SrTa₂O₆, LaLuO₃ and a bismuth borate.", "electronic_dielectric_constant": 2.25, "static_dielectric_constant": 4.43, "mean_born_charges_e": {"B": 2.33, "Na": 1.1, "O": -1.53, "P": 3.36}}, "run_times": ["r²SCAN+rVV10 relaxation, perturbation theory with a field and Allen–Feldman sums in our DFT code (100 atoms): 388 s on 16 vCPUs (AMD EPYC)."]}